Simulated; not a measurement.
{"formula": "Pb2(CO3)(S2O3)", "space_group": "Pnma", "property": "orbital make-up of the electronic states", "method": {"name": "r²SCAN, with Löwdin's projections of the states", "program": "our DFT code", "known_error": "In our tests on 61 crystals, our DFT code and VASP agreed within 0.05 eV on a centre and 1 point on a share nine times in ten, but another choice of orbitals often changes a share by 10 to 60% of itself, and typically moves a centre by 0.1 eV, or by 0.3 for an early metal's d and 0.7 for a metal's p."}, "notes": ["Our DFT code projects the states on free atoms' orbitals, made orthogonal by Löwdin's method, and our own script averages over energy, so counts and shares are approximate.", "A shell's centre is the mean energy of the middle 80% of its filled states, over all its element's atoms, and its marks are the means around their 10% and 90% points. Its count includes its share of the bonds, so a formally empty shell has one too.", "What a shell has below the lowest energy that is counted, as in the 2s bands of N, O and F, is left out, so its count can be short.", "Energies are from the valence-band top, and states are counted down to −12 eV, or −17 for Pb 6s. A shell may have gaps between its marks, so its centre is a mean and needn't be a level. Weight in a distant band can pull a mark far out, and the centre too.", "The shares of the highest filled and the lowest empty state are means over any states that are degenerate with them. Those within 0.3 eV can differ, since a flatter band nearby can outweigh that state.", "The rest of the states lies in shells that aren't named, such as most elements' outer s, or in no orbital, as between the atoms.", "These states are calculated without spin–orbit coupling, which would split Pb 6p.", "The remaining notes are on the crystal's structure and ground state.", "The gap in r²SCAN is typically 20 to 30% too narrow, by our tests.", "With spin–orbit coupling a gap in r²SCAN is usually too narrow, so it needn't be nearer the real one than the gap without."], "caution": "The crystal's structure or ground state is in some doubt; see the notes after the results.", "values": {"filled_shells": {"Pb 6s": {"electrons_per_atom": 1.9, "centre_eV": -5.99, "lower_mark_eV": -9.1, "upper_mark_eV": -1.5}, "Pb 6p": {"electrons_per_atom": 0.9, "centre_eV": -4.51, "lower_mark_eV": -8.9, "upper_mark_eV": -1.5}, "C 2p": {"electrons_per_atom": 1.4, "centre_eV": -6.77, "lower_mark_eV": -8.0, "upper_mark_eV": -5.2}, "S 3p": {"electrons_per_atom": 2.9, "centre_eV": -3.02, "lower_mark_eV": -7.4, "upper_mark_eV": -0.6}, "O 2p": {"electrons_per_atom": 4.8, "centre_eV": -4.11, "lower_mark_eV": -8.1, "upper_mark_eV": -1.5}}, "shares_within_0.3_eV_of_the_valence_band_top_percent": {"S 3p": 52, "O 2p": 30, "Pb 6s": 15, "Pb 6p": 2, "the rest": 1}, "shares_within_0.3_eV_of_the_conduction_band_bottom_percent": {"Pb 6p": 66, "S 3p": 11, "C 2p": 6, "O 2p": 4, "the rest": 13}, "shares_of_the_highest_filled_state_percent": {"S 3p": 49, "O 2p": 33, "Pb 6s": 17, "the rest": 1}, "shares_of_the_lowest_empty_state_percent": {"Pb 6p": 72, "C 2p": 6, "S 3p": 4, "O 2p": 3, "the rest": 14}}, "structure": {"cell": {"a": 16.372, "b": 8.775, "c": 4.606}, "sites": [["Pb", "8d", 0.1361, 0.0133, 0.0874], ["C", "4c", 0.2121, 0.25, 0.6208], ["S", "4c", 0.0032, 0.25, 0.5751], ["S", "4c", 0.3862, 0.25, 0.0735], ["O", "4c", 0.0612, 0.25, 0.3283], ["O", "4c", 0.1861, 0.25, 0.8863], ["O", "8d", 0.014, 0.1105, 0.7494], ["O", "8d", 0.2248, 0.1213, 0.4962]], "relaxed_in": "r²SCAN", "starting_structure": "a measured one from the Crystallography Open Database"}, "ground_state": {"method": "r²SCAN", "program": "our DFT code", "energy_above_hull_meV_per_atom": 33, "magnetic_order": "none"}, "notes_on_the_results": {"notes": ["The remaining notes are on the crystal's structure and ground state.", "The ground state's band edges weren't searched for again with spin–orbit coupling, so its gap with that may be too wide."]}, "run_times": {"this_property": ["Our DFT code, r²SCAN single point with density of states (44 atoms, 54 k-points, 336-point k-mesh for the density of states): 1.8 min on 16 vCPUs (AMD EPYC)."]}}